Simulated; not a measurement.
{"formula": "C18H26CuN4O4", "space_group": "P-1", "property": "magnetic ground state among collinear orders", "method": {"name": "r²SCAN+rVV10", "program": "dft", "known_error": "On insulators without a U in our tests, it told rightly whether a magnet has a net moment or is an antiferromagnet in 124 of 135, missed measured ordered moments by 0.4 μB on average, and gave an order to 9 of 22 that really have none. Its competing phases and elements may have used any of our builds. Put on one zero, their energies agreed within 0.13 meV per atom in nine of ten, but about one magnetic run in fifty ended in another state."}, "notes": ["The moments are spins alone, and a site's is that within a sphere whose radius is about 0.4 of its atom's shortest bond.", "A label such as N1 counts that element's sites, in the structure's order.", "r²SCAN binds monovalent Cu in oxides too weakly against divalent Cu and the metal, by about 0.1 eV for each Cu atom in our test against measurement. So it makes Cu₂O unstable against CuO and Cu, though the real one is stable.", "Without a U, the gap in r²SCAN+rVV10 of a compound with moments on an open d shell can be several times too narrow."], "caution": "Some of these results are doubtful; see the notes after them.", "values": {"magnetic_order": "ferromagnetic", "kind_of_order_is_decided_in_this_method": false, "net_moment_μB_per_formula_unit": 1.0, "magnetisation_T": 0.026, "site_moments_μB": {"N1": 0.05, "Cu": 0.65, "O1": 0.07}, "list_of_orders": [{"order": "spins opposed in all of the Cu–Cu pairs at 7.43 Å, all at 7.90 Å and none at 7.91 Å", "energy_meV_per_magnetic_atom": -0.1}, {"order": "spins opposed in all of the Cu–Cu pairs at 7.43 Å, all at 7.90 Å and all at 7.91 Å", "energy_meV_per_magnetic_atom": -0.1}, {"order": "spins opposed in all of the Cu–Cu pairs at 7.43 Å, none at 7.90 Å and none at 7.91 Å", "energy_meV_per_magnetic_atom": -0.1}, {"order": "spins opposed in all of the Cu–Cu pairs at 7.43 Å, none at 7.90 Å and all at 7.91 Å", "energy_meV_per_magnetic_atom": -0.1}, {"order": "parallel spins", "energy_meV_per_magnetic_atom": 0}]}, "structure": {"cell": {"a": 7.896, "b": 7.425, "c": 7.912, "alpha": 93.67, "beta": 99.73, "gamma": 92.12}, "sites": [["N", "2i", 0.1714, 0.8474, 0.9085], ["N", "2i", 0.4648, 0.4728, 0.275], ["H", "2i", -0.0255, 0.6195, 0.4092], ["H", "2i", 0.044, 0.6093, 0.9429], ["H", "2i", 0.0522, 0.1703, 0.4832], ["H", "2i", 0.1553, 0.7452, 0.5371], ["H", "2i", 0.2465, 0.4103, 0.8402], ["H", "2i", 0.2293, 0.335, 0.1649], ["H", "2i", 0.2227, 0.4934, 0.3416], ["H", "2i", 0.3116, 0.2806, 0.3752], ["H", "2i", 0.3233, 0.0667, 0.8693], ["H", "2i", 0.3817, 0.2874, 0.6644], ["H", "2i", 0.406, 0.7242, 0.376], ["H", "2i", 0.4511, 0.1073, 0.2307], ["H", "2i", 0.4444, 0.7248, 0.1623], ["Cu", "1a", 0, 0, 0], ["C", "2i", 0.0348, 0.7534, 0.4484], ["C", "2i", 0.0627, 0.8549, 0.2957], ["C", "2i", 0.1557, 0.6659, 0.8993], ["C", "2i", 0.2721, 0.5545, 0.8414], ["C", "2i", 0.2986, 0.3909, 0.2903], ["C", "2i", 0.3126, 0.9207, 0.8603], ["C", "2i", 0.4194, 0.6304, 0.7879], ["C", "2i", 0.4384, 0.8216, 0.8031], ["C", "2i", 0.5153, 0.3314, 0.7132], ["O", "2i", 0.045, 0.1855, 0.8447], ["O", "2i", 0.179, 0.9747, 0.3087]], "relaxed_in": "r²SCAN+rVV10", "starting_structure": "a measured one from the Crystallography Open Database"}, "ground_state": {"method": "r²SCAN+rVV10", "program": "dft", "energy_above_hull_meV_per_atom": 159}, "notes_on_the_results": {"notes": ["By their coarse meshes of k-points, the list's energies can be several meV off.", "Its volume ends 7% smaller than in the measured structure from which it began. The calculation leaves out thermal and zero-point expansion.", "The magnetic order is undecided, since the lowest states are too close to rank with confidence. One of them has opposed spins and no net moment, and the values are for another. The spins lie 7.4 Å or more apart and hardly couple, so they would be paramagnetic at all but the lowest temperatures.", "No state is clearly lower than this one, of those found from 13 collinear starts. The list's distances and energies, per Cu, are from rougher runs with fewer k-points, on the structure relaxed from parallel spins. With the full k-points, and relaxed only where that promised a gain, the best other state lies 0.1 meV per Cu lower. That is so slight that parallel spins are shown by convention. The gap depends on the order: in r²SCAN+rVV10 and on the same k-points, another state, with opposed spins and no net moment, has a gap that is 0.06 eV wider. The list leaves out further states, from 0.0 up."]}}